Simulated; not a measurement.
{"formula": "IrGaGe", "space_group": "F-43m", "property": "plasma frequency and Fermi velocity", "method": {"name": "r²SCAN", "program": "The DFT code and BoltzTraP2 26.3.1", "known_error": "In our tests on 28 metals, its plasma frequencies missed the measured ones by 13% in the median and were mostly too high, most of all in the magnets Fe and FeSn, at 1.7 and 2.6 times the measured."}, "notes": ["BoltzTraP2 interpolated the bands from 145 irreducible k-points. The sums over the Fermi surface are at 300 K, without spin–orbit coupling. The plasma frequency is Drude's, unscreened. All electrons are taken to have one mean free path λ, which isn't calculated. Correlations that make electrons heavier are left out."], "values": {"plasma_frequency_eV": 7.11, "rms_fermi_velocity_1e5_m_per_s": 7.66, "resistivity_times_mean_free_path_1e-16_ohm_m2": 7.86}, "structure": {"cell": {"a": 5.898}, "sites": [["Ir", "4a", 0, 0, 0], ["Ga", "4c", 0.25, 0.25, 0.25], ["Ge", "4d", 0.75, 0.75, 0.75]], "relaxed_in": "r²SCAN", "starting_structure": "a calculated one from the Alexandria database"}, "ground_state": {"method": "r²SCAN", "program": "dft", "energy_above_hull_meV_per_atom": 115, "magnetic_order": "none"}, "notes_on_the_results": {"notes": ["On their own k-mesh, these sums have 0.56 states per eV and atom at the Fermi level."]}, "run_times": {"this_property": ["r²SCAN single point with band energies, 3 runs (3 atoms, 1,024 k-points): from 6 s (bands at 56 k-points) to 13 s (bands at 320 k-points) on 4 vCPUs, summing to 27 s.", "BoltzTraP2, band interpolation and Boltzmann transport, 2 runs (3 atoms, 3 bands): 8 s (145 irreducible k-points) and 9 s (56 irreducible k-points) on 4 vCPUs (Intel Xeon).", "Together these used 2.9 vCPU-minutes."]}}